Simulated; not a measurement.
{"formula": "Hf2ZnGe", "space_group": "P2_1/m", "property": "optical response and colour of a metal", "method": {"name": "r²SCAN", "program": "dft", "known_error": "In our tests on 21 metals, its reflectance near 633 nm missed the measured one by 4 percentage points in the median, but by 19 to 28 in copper, TiN and AuAl₂, and in an earlier test by 38 in VN."}, "notes": ["The spectrum is that of independent particles, without local fields or spin–orbit coupling. The free electrons' damping isn't calculated, but taken as 0.1 eV. The transitions between bands are smeared by 0.1 eV, and their lifetimes, which would smooth peaks and dips, are left out.", "A reflectance is a flat surface's at normal incidence, and the colour is that of its mirror reflection in daylight. They and ε are means over polarisations. The film is free-standing and has that mean ε, and the sunlight is AM1.5G. The sphere is far smaller than the wavelength, and a value for a range is a mean over photon energy.", "The lowest plasmon is taken as the first energy at which ε₁ rises through zero with an ε₂ under 2, or under 5 if that zero is sharp. The strongest peak of energy loss can lie far higher. Over 8 eV ε₁ often grazes zero, so the plasmon can be many eV wide, and another zero could have counted. Its energy hasn't been tested against measurement."], "values": {"unscreened_plasma_energy_of_free_electrons_eV": 4.15, "least_unscreened_plasma_energy_over_polarisations_eV": 2.7, "polarisation_of_plasmon_and_onset": "in the direction in which the crystal conducts best", "lowest_plasmon_eV": 17.44, "interband_onset_eV": null, "reflectance_percent": {"450 nm": 40, "550 nm": 44, "633 nm": 43, "650 nm": 43}, "permittivity_at_633_nm": {"ε1": 5.8, "ε2": 14}, "interband_ε2": {"0.5 eV": 29, "0.75 eV": 24, "1 eV": 20, "1.25 eV": 19, "1.5 eV": 15, "2 eV": 14, "3 eV": 12, "5 eV": 9.8}, "colour_CIELAB": {"L*": 72, "a*": -2, "b*": 4, "C*": 4}, "sunlight_absorbed_by_an_opaque_piece_percent": 50, "daylight_through_a_10_nm_film_percent": 31, "width_of_hyperbolic_range_eV": 0.0, "absorption_of_a_small_sphere_in_water_um2_per_um3": {"400 to 700 nm": 15, "700 to 1350 nm": 7.7}, "mean_interband_ε2_from_800_to_2500_nm": 21}, "structure": {"cell": {"a": 5.364, "b": 3.745, "c": 7.674, "beta": 109.94}, "sites": [["Hf", "2e", 0.2162, 0.25, 0.4268], ["Hf", "2e", 0.7185, 0.25, 0.9287], ["Zn", "2e", 0.6259, 0.25, 0.291], ["Ge", "2e", 0.1317, 0.25, 0.7913]], "relaxed_in": "r²SCAN", "starting_structure": "a calculated one from the Alexandria database"}, "ground_state": {"method": "r²SCAN", "program": "dft", "energy_above_hull_meV_per_atom": 30, "magnetic_order": "none"}, "notes_on_the_results": {"notes": ["The free electrons' plasma energy is 4.15 eV (5.7 along b, 3.5 at 6° from a and 2.7 nearly perpendicular to the ab plane). The plasmon is given for light polarised in the direction in which the crystal conducts best. That polarisation's ε₁ first rises through zero at 1.56 eV, but with an ε₂ of 14 that is too damped to count as a plasmon. The lowest zero that is sharp, or has little loss, is the plasmon at 17.44 eV.", "For light polarised in the direction in which the crystal conducts best, the ε₂ of the transitions between bands is already over 1 at 0.3 eV, the lowest energy that is looked at, so no onset is given. A clear window, in which it stays under 1 just above the plasmon, is looked for only where the plasmon lies under 5 eV.", "At 633 nm, depending on the polarisation, the reflectance runs from 39 to 46%, a contrast of 8 points by the unrounded values.", "The absorption of a small sphere of it in water has no strong, clear peak between 0.5 and 5 eV, but rises to 42 μm² per μm³ by 5 eV. The sphere's plasmon needs ε₁ near −3.5 and a small ε₂.", "From 0.51 eV to 1.56 eV, ε₁ is negative for one polarisation and positive for another, and that is the widest of several such stretches. But to count as hyperbolic it has to be larger in size than ε₂ in both, and no such range is 0.05 eV wide. Within that stretch it comes nearest at 0.75 eV, where ε is −38 + 14i along b and 12 + 30i at 38° from c."]}, "run_times": {"this_property": ["r²SCAN single point with independent-particle optics (8 atoms, 420 k-points, 210-point k-mesh for the optics, 143 bands, k·p interpolation between the k-points): 2.4 min on 4 vCPUs (AMD EPYC)."]}}